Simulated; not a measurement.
{"series": "Fluorite oxides with 4 Gd on cation sites, 2 Ti on cation sites and 2 anion vacancies, in a cell of 32 formula units, stress-free", "what_changes": "the host", "about": "These values are gathered from the members' own records, and the series may have further members that aren't given here. A pair of members is compared in the methods that have both. The methods disagree on it if two put it in opposite orders, each by more than any stated margin, and it's otherwise too close to tell if one is within that margin. Signs are counted likewise. A percentage is null where the mean size is within the margin. Agreement between methods doesn't show that they're right.", "quantities": [{"quantity": "the monoclinic (P2₁/c) phase's energy over the polar phase's, in meV per formula unit"}, {"quantity": "the tetragonal (P4₂/nmc) phase's energy over the polar phase's, in meV per formula unit"}, {"quantity": "the polar phase's gap, in eV", "methods_and_checks": ["DFT, from structures that the learned potential PET-MAD proposed. Each semilocal functional has its own relaxations, and any other method is a single point on those of r²SCAN+rVV10. The gap counts a defect's level. The nearest checks against measurements follow. The HSE06 gap, against a film of Hf0.5Zr0.5O2: 6% too high on 1 value (mark 10%). This met our marks."], "members": [{"member": "Hf0.5Zr0.5O2", "note": "Its own record lists a doubt. The cell that is listed as the polar phase is strongly distorted, and lies 26% of the way to the antipolar phase.", "r²SCAN+rVV10": 3.38, "r²SCAN": 3.38, "PBEsol": 3.01, "LDA": 3.02, "HSE06": 4.58}, {"member": "HfO2", "note": "Its own record lists a doubt. The cell that is listed as the polar phase is strongly distorted, and lies 26% of the way to the antipolar phase.", "r²SCAN+rVV10": 3.38, "r²SCAN": 3.38, "PBEsol": 3.01, "LDA": 3.02, "HSE06": 4.6}, {"member": "ZrO2", "note": "Its own record lists a doubt. The cell that is listed as the polar phase is strongly distorted, and lies 27% of the way to the antipolar phase.", "r²SCAN+rVV10": 3.4, "r²SCAN": 3.39, "PBEsol": 3.02, "LDA": 3.03, "HSE06": 4.58}], "agreement": {"margin": 0.03, "all methods": {"on_each_member's_sign": {"agree": 3, "disagree": 0}, "on_each_pair's_order": {"agree": 0, "disagree": 0, "too_close_to_tell": 3}}, "r²SCAN against r²SCAN+rVV10": {"on_each_member's_sign": {"agree": 3, "disagree": 0}, "on_each_pair's_order": {"agree": 0, "disagree": 0, "too_close_to_tell": 3}, "mean_difference": -0.00333, "mean_absolute_difference_as_percent_of_the_mean_size": 0.1, "mean_absolute_difference_in_changes_between_members_as_percent_of_their_mean_size": null}, "PBEsol against r²SCAN+rVV10": {"on_each_member's_sign": {"agree": 3, "disagree": 0}, "on_each_pair's_order": {"agree": 0, "disagree": 0, "too_close_to_tell": 3}, "mean_difference": -0.373, "mean_absolute_difference_as_percent_of_the_mean_size": 11.0, "mean_absolute_difference_in_changes_between_members_as_percent_of_their_mean_size": null}, "LDA against r²SCAN+rVV10": {"on_each_member's_sign": {"agree": 3, "disagree": 0}, "on_each_pair's_order": {"agree": 0, "disagree": 0, "too_close_to_tell": 3}, "mean_difference": -0.363, "mean_absolute_difference_as_percent_of_the_mean_size": 10.7, "mean_absolute_difference_in_changes_between_members_as_percent_of_their_mean_size": null}, "HSE06 against r²SCAN+rVV10": {"on_each_member's_sign": {"agree": 3, "disagree": 0}, "on_each_pair's_order": {"agree": 0, "disagree": 0, "too_close_to_tell": 3}, "mean_difference": 1.2, "mean_absolute_difference_as_percent_of_the_mean_size": 35.4, "mean_absolute_difference_in_changes_between_members_as_percent_of_their_mean_size": null}}}, {"quantity": "the barrier to uniform reversal across the cation planes, in meV per formula unit"}, {"quantity": "the barrier on the lowest free path found, in meV per formula unit"}, {"quantity": "the polarisation that reverses across the cation planes, in μC/cm²", "methods_and_checks": ["DFT, from structures that the learned potential PET-MAD proposed. Each semilocal functional has its own relaxations, and any other method is a single point on those of r²SCAN+rVV10. The nearest checks against measurements follow, for r²SCAN+rVV10. The polarisation by the tetragonal route, against spontaneous ones inferred from Y-doped HfO2 films: 12% off on 3 values (mark 20%). This met our marks. That polarisation, against √3 times the remanent one of (111) HfO2 films with Ce, Y or Zr: 2.1 times as large on 5 values (mark 20%); the changes are 46% off; 2 of 2 go the right way. This missed our marks. A remanent value counts only the part of a film that is polar and switches."], "members": [{"member": "Hf0.5Zr0.5O2", "note": "Its own record lists a doubt. The cell that is listed as the polar phase is strongly distorted, and lies 26% of the way to the antipolar phase.", "r²SCAN+rVV10": 69.9, "r²SCAN": 70.4, "PBEsol": 69.9, "LDA": 70.6}, {"member": "HfO2", "note": "Its own record lists a doubt. The cell that is listed as the polar phase is strongly distorted, and lies 26% of the way to the antipolar phase.", "r²SCAN+rVV10": 70.1, "r²SCAN": 70.6, "PBEsol": 70.0, "LDA": 70.5}, {"member": "ZrO2", "note": "Its own record lists a doubt. The cell that is listed as the polar phase is strongly distorted, and lies 27% of the way to the antipolar phase.", "r²SCAN+rVV10": 69.8, "r²SCAN": 70.2, "PBEsol": 69.7, "LDA": 71.1}], "agreement": {"margin": 0.3, "all methods": {"on_each_member's_sign": {"agree": 3, "disagree": 0}, "on_each_pair's_order": {"agree": 0, "disagree": 1, "too_close_to_tell": 2}}, "r²SCAN against r²SCAN+rVV10": {"on_each_member's_sign": {"agree": 3, "disagree": 0}, "on_each_pair's_order": {"agree": 0, "disagree": 0, "too_close_to_tell": 3}, "mean_difference": 0.467, "mean_absolute_difference_as_percent_of_the_mean_size": 0.7, "mean_absolute_difference_in_changes_between_members_as_percent_of_their_mean_size": null}, "PBEsol against r²SCAN+rVV10": {"on_each_member's_sign": {"agree": 3, "disagree": 0}, "on_each_pair's_order": {"agree": 0, "disagree": 0, "too_close_to_tell": 3}, "mean_difference": -0.0667, "mean_absolute_difference_as_percent_of_the_mean_size": 0.1, "mean_absolute_difference_in_changes_between_members_as_percent_of_their_mean_size": null}, "LDA against r²SCAN+rVV10": {"on_each_member's_sign": {"agree": 3, "disagree": 0}, "on_each_pair's_order": {"agree": 0, "disagree": 0, "too_close_to_tell": 3}, "mean_difference": 0.8, "mean_absolute_difference_as_percent_of_the_mean_size": 1.1, "mean_absolute_difference_in_changes_between_members_as_percent_of_their_mean_size": null}}}]}